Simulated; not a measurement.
{"formula": "LiPu2Cl8", "space_group": "C2/m", "property": "relaxed structure and formation energy", "method": {"name": "r²SCAN+rVV10", "program": "dft", "known_error": "On compounds of Pa to Cm in our tests, with or without rVV10, it missed over 50 measured formation enthalpies by 0.07 to 0.08 eV per atom and 147 volumes by 2.2% on average."}, "notes": ["A learned potential took the relaxation's first steps, and DFT finished it. No distortion of lower symmetry was looked for, except any that an order of spins or orbitals brings, so the crystal may be unstable against one.", "The values with spin–orbit coupling rest on a further run, with no atom moved and the spins started along c. All the others leave it out. With Pa to Cm we haven't tested the coupling's effect on the formation energy against measurement, and it can differ much between functionals and between programs.", "The hull is built from a list of measured and predicted phases of these elements, in the same method. Most of those were relaxed by a learned potential and then loosely by DFT, which in a few left the potential's cell as it was.", "In our tests the cohesive energies of Th to Cm missed by up to 1 eV per atom.", "The density takes Pu's mass number as 244.", "The states at the Fermi level are averaged over about 0.1 eV.", "A label such as Cl1 counts that element's sites, in the structure's order.", "The formation energy is relative to bcc Li, distorted δ-Pu (not its usual form, antiferromagnetic in r²SCAN+rVV10, unlike the real metal) and Cl₂ molecules.", "Our list of phases has no other structure of this formula, so none was compared.", "A partly filled 5f shell has several states in r²SCAN, and a calculation can end in one that is up to 0.1 eV per atom above the lowest, with another gap and another ranking of the magnetic orders.", "The moments on plutonium are the spins alone, without the orbital moment, which opposes the spin and is usually as large or larger. The real moments on plutonium, and their order, may be quite different, or they may vanish.", "Plutonium has no stable isotope, so this crystal is radioactive.", "r²SCAN+rVV10 can give a metal moments that are too large, or that the real one lacks, and can choose the wrong order."], "caution": "Some of these results are doubtful; see the notes after them.", "structure": {"cell": {"a": 18.232, "b": 3.912, "c": 7.468, "beta": 92.44}, "sites": [["Li", "2a", 0, 0, 0], ["Pu", "4i", 0.348, 0, 0.6878], ["Cl", "4i", 0.1008, 0, 0.5176], ["Cl", "4i", 0.1416, 0, 0.0426], ["Cl", "4i", 0.2681, 0, 0.3314], ["Cl", "4i", 0.4906, 0, 0.7804]], "relaxed_in": "r²SCAN+rVV10", "before_relaxation": {"source": "a calculated one from the Alexandria database", "space_group": "C2/m", "cell": {"a": 19.425, "b": 3.727, "c": 8.934, "beta": 92.26}, "sites": [["Li", "2a", 0, 0, 0], ["Pu", "4i", 0.3581, 0, 0.7341], ["Cl", "4i", 0.1027, 0, 0.4644], ["Cl", "4i", 0.1332, 0, 0.036], ["Cl", "4i", 0.2477, 0, 0.3014], ["Cl", "4i", 0.4927, 0, 0.8039]]}}, "values": {"formation_energy_eV_per_atom": -2.252, "energy_above_hull_meV_per_atom": 26, "cohesive_energy_eV_per_atom": 4.03, "band_gap_eV": 0.0, "states_at_fermi_level_per_eV_per_atom": 0.51, "unenhanced_sommerfeld_coefficient_mJ_per_K2_per_mol_of_atoms": 1.21, "density_g_per_cm3": 4.86, "volume_Å3_per_atom": 24.19, "magnetic_order": "ferromagnetic", "kind_of_order_is_decided_in_this_method": false, "net_moment_μB_per_formula_unit": 9.0, "formation_energy_with_spin_orbit_eV_per_atom": -2.256, "band_gap_with_spin_orbit_eV": 0.0, "states_at_fermi_level_with_spin_orbit_per_eV_per_atom": 0.6, "dimensions_of_bonding": 2, "is_polar": false, "nearest_neighbours_Å": {"Li–Cl": 2.55, "Pu–Cl": 2.66}, "neighbours": {"Li": "6 Cl (4 at 2.55 and 2 at 2.59 Å) [LiCl₆ octahedron, angles 80 to 100°]", "Pu": "8 Cl at 2.66 to 2.98 Å", "Cl1": "2 Pu at 2.68 Å (94° apart)", "Cl2": "1 Li at 2.59 Å and 2 Pu at 2.81 Å", "Cl3": "3 Pu (2 at 2.88 and 1 at 2.98 Å)", "Cl4": "2 Li at 2.55 Å and 1 Pu at 2.66 Å"}, "shortest_distances_of_other_pairs_Å": {"Li–Li": 3.91, "Pu–Pu": 3.91}, "lowest_mixture_of_other_formulas": [{"formula": "PuCl4", "space_group": "C2/c", "share_of_atoms": 0.455, "formation_energy_eV_per_atom": -2.151, "structure_is_by_analogy": true}, {"formula": "PuCl3", "space_group": "P6_3/m", "share_of_atoms": 0.364, "formation_energy_eV_per_atom": -2.514, "structure_is_from": "the Materials Project"}, {"formula": "LiCl", "space_group": "Fm-3m", "share_of_atoms": 0.182, "formation_energy_eV_per_atom": -2.126, "structure_is_from": "the Materials Project"}], "energy_above_that_mixture_meV_per_atom": 26}, "notes_on_the_results": {"notes": ["The crystal's relaxation moved far from the starting structure.", "Through its 6 Cl, Li shares edges with 2 Li and 4 Pu. Through its 8 Cl, Pu shares faces with 2 Pu, and edges with 2 Li and 2 Pu.", "The strongest bonds, judged by their lengths, form layers, and the shortest contact between those is Cl–Cl at 3.47 Å.", "The magnetic order is undecided, since the lowest states are too close to rank with confidence.", "Its Fermi level lies about 0.2 eV above a gap of about 0.6 eV, with 1 electron between them for every 11 atoms. r²SCAN puts the filled 5f levels of plutonium too high and the empty ones too low, which can close a gap, and then makes its magnetic order unreliable. Such salts are usually insulators, so the real crystal may well have a gap."]}, "run_times": {"relaxation_and_ground_state": ["The learned potential PET-OMat, first guess at the structure, which DFT may not use (11 atoms): 9 s on 4 vCPUs (AMD EPYC).", "r²SCAN+rVV10 single point (11 atoms, 36 k-points, spin-polarised): 3.5 min on 4 vCPUs (Intel Xeon).", "r²SCAN+rVV10 single point, 21 runs (spin-polarised, light settings): from 15 s (11 atoms, 128 k-points) to 3.0 min (44 atoms, 32 k-points) on 16 vCPUs (Intel Xeon), summing to 16 min.", "r²SCAN+rVV10 relaxation, 6 runs (spin-polarised): from 2.3 min (11 atoms, 144 k-points, 2 steps) to 12 min (11 atoms, 120 k-points, 25 steps) on 16 vCPUs (Intel Xeon), summing to 27 min.", "r²SCAN+rVV10 single point with band energies, 3 runs (11 atoms, 392 k-points, spin-polarised): from 2.5 min (bands at 43 k-points) to 3.3 min (bands at 241 k-points) on 16 vCPUs (Intel Xeon), summing to 8.6 min.", "r²SCAN+rVV10 single point with density of states (11 atoms, 80 k-points, 640-point k-mesh for the density of states, spin-polarised): 52 s on 16 vCPUs (Intel Xeon).", "r²SCAN+rVV10+SOC single point with density of states (11 atoms, 80 k-points, 640-point k-mesh for the density of states): 7.2 min on 16 vCPUs (Intel Xeon).", "Together these used 16 vCPU-hours."]}}